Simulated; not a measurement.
{"material": "amorphous Sn₅₃In₄₇ oxide", "family": "amorphous oxide semiconductors", "design": {"base": "Sn", "second": "In", "second_percent": 47, "third": null, "third_percent": 0, "fourth": null, "fourth_percent": 0}, "nominal_atomic_percent": {"In": 17.0, "O": 63.83, "Sn": 19.17}, "method": "One cell of this glass, which learned potentials quenched from the melt and DFT then relaxed. One cell's values scatter about the glass's. Springs kept the hot anions from pairing. So fast a quench leaves more disorder than a real glass has, and the composition may really crystallise or unmix. VASP then calculated the cells in r²SCAN+rVV10 at one k-point, without spin. A cell counts as relaxed if no force is over 0.15 eV/Å. A learned potential proposes how the ions follow a strain or a field, and directions in which it slides are pinned. That can leave one cell's modulus a fifth too high. The moduli are Voigt's averages, an upper bound. Neighbours are counted within 1.32 times the cation's usual distance to its three nearest anions, and their means are over the cations. The mean bond length averages each kind of bond's median. The formation energy is from the elements' crystals and molecules, whose runs had their own cutoff and k-meshes, with no correction. The electrons' responses are plain r²SCAN's. ε∞ is from our DFT code, by perturbation theory on a 3×3×3 mesh, with the cells as VASP had relaxed them. The ions' part of κ is VASP's, with Born charges from a finite field at one k-point. The spectrum is VASP's, of independent electrons on a 3×3×3 mesh, with the empty bands raised by HSE06's shift. Tauc's line is fitted where α is 30,000 to 200,000 per cm, and no gap is given where it ends well below the cells' lowest transitions. The index is at 633 nm, from our DFT code's ε∞, with that spectrum's dispersion.", "check_against_measurements": {"summary": "Against measurements on dense films and bulk glasses of oxides and oxynitrides, this method's mean error, and its root-mean-square error in a change, were: density 1% low and 5% (45 cases); Young's modulus 18% low and 21% (29 cases); index 1% high and 3% (34 cases); dielectric constant κ 3% low and 37% (76 cases); Tauc gap 13% low and 23% (31 cases, and 1 with no value). Over amorphous materials of all sorts, they were 1% high and 2% for 50 bond lengths, and 1% high and 13% for 53 coordination numbers. No formation energy or thermal conductivity was compared. Those cases had ε∞ from VASP's finite field at one k-point, so the index and κ with our DFT code's ε∞ haven't been compared with measurements.", "properties": {"density": {"bar": "met", "least_change_taken_as_resolved": "12%"}, "Young's modulus": {"bar": "missed, with an error in a change of 21% (23% among films), against a bar of 11% and 64% for predicting no change", "least_change_taken_as_resolved": "26%"}, "refractive index": {"bar": "missed, with an error in a change of 4.1% among films, against a bar of 3.5% and 19% for predicting no change", "least_change_taken_as_resolved": "7%"}, "dielectric constant κ": {"bar": "missed, with an error in a change of 37% (45% among films), against a bar of 15% and 90% for predicting no change", "least_change_taken_as_resolved": "57%"}, "mean bond length": {"bar": "missed, with an error in a change of 2.7% among films, against a bar of 2% and 22% for predicting no change", "least_change_taken_as_resolved": "4%"}, "mean coordination number": {"bar": "missed, with an error in a change of 13% (15% among films), against a bar of 10% and 69% for predicting no change", "least_change_taken_as_resolved": "17%"}}}, "atoms_in_the_cell": {"In": 18, "O": 65, "Sn": 19}, "density_g_per_cm3": 6.711, "youngs_modulus_gpa": 130.966, "mean_coordination": 5.892, "mean_bond_length_angstrom": 2.119, "formation_energy_ev_per_atom": -1.777, "static_dielectric_constant": 14.093, "refractive_index": 2.155, "bulk_modulus_gpa": 121.268, "shear_modulus_gpa": 49.608, "electronic_dielectric_constant": 4.382, "hse06_gap_between_levels_at_gamma_ev": 2.22, "failures": [], "structure_from_the_learned_potential": {"cubic_cell_side_angstrom": 10.994, "positions_angstrom": {"In": [[1.554, 8.326, 5.038], [1.36, 0.507, 6.696], [3.321, 3.259, 6.634], [3.255, 4.11, 0.661], [1.534, 5.308, 3.496], [10.542, 3.396, 6.373], [6.792, 8.092, 6.857], [5.679, 1.849, 2.926], [10.385, 8.523, 1.402], [1.153, 1.58, 0.848], [3.404, 9.045, 7.881], [10.034, 6.411, 5.552], [7.983, 7.619, 10.378], [10.081, 10.481, 9.365], [6.871, 4.742, 5.391], [7.373, 9.837, 1.708], [4.454, 7.325, 2.732], [7.46, 7.254, 3.461]], "O": [[2.527, 7.355, 6.765], [4.291, 2.217, 8.167], [4.824, 10.19, 8.91], [6.025, 5.949, 2.46], [3.296, 9.219, 3.664], [2.742, 5.933, 1.842], [0.391, 6.856, 0.545], [0.388, 7.04, 3.961], [4.957, 3.979, 10.276], [4.996, 9.158, 6.265], [1.981, 3.076, 2.096], [3.007, 0.426, 0.432], [7.15, 0.946, 1.749], [3.322, 5.936, 10.397], [1.378, 9.074, 1.238], [7.908, 7.006, 8.345], [5.99, 0.375, 4.615], [3.256, 6.652, 4.354], [0.509, 1.566, 4.919], [2.006, 7.917, 9.304], [7.465, 3.34, 10.441], [9.78, 8.79, 10.36], [8.646, 5.038, 6.523], [8.429, 7.758, 1.609], [8.427, 8.06, 5.337], [6.891, 9.373, 10.706], [6.115, 8.798, 3.012], [4.999, 7.187, 7.898], [6.085, 6.74, 5.33], [0.263, 5.394, 7.091], [7.868, 9.746, 7.737], [8.959, 2.677, 5.167], [7.004, 1.449, 7.653], [10.839, 4.46, 4.653], [7.98, 3.698, 1.878], [10.362, 3.049, 0.108], [8.449, 0.664, 10.125], [2.486, 3.779, 4.706], [10.432, 10.94, 7.388], [4.874, 4.489, 5.951], [10.834, 8.058, 6.696], [1.267, 2.576, 7.424], [4.995, 3.434, 1.773], [0.831, 4.862, 9.725], [2.327, 2.647, 10.281], [8.717, 0.02, 5.021], [5.657, 1.187, 10.195], [6.306, 6.224, 10.644], [2.499, 9.893, 6.036], [9.693, 3.337, 8.355], [10.687, 4.843, 2.235], [8.982, 5.659, 10.34], [0.007, 9.826, 4.695], [9.463, 10.252, 2.169], [9.82, 1.97, 2.461], [1.255, 0.46, 2.635], [2.311, 10.861, 8.484], [3.218, 1.321, 5.57], [6.522, 2.871, 4.547], [3.888, 8.506, 1.053], [0.314, 0.963, 10.047], [3.833, 0.767, 3.095], [3.265, 5.098, 7.857], [8.397, 5.483, 4.034], [6.504, 4.54, 8.16]], "Sn": [[8.48, 5.056, 8.489], [4.232, 10.503, 5.004], [3.657, 0.841, 9.568], [4.189, 6.349, 6.094], [8.512, 2.048, 0.662], [2.923, 10.153, 1.933], [10.304, 0.371, 3.644], [6.413, 4.638, 0.938], [2.237, 2.002, 3.832], [1.579, 6.23, 8.262], [4.93, 5.702, 9.214], [9.381, 3.811, 3.395], [6.083, 2.754, 9.008], [9.585, 9.535, 6.185], [2.307, 7.433, 0.315], [6.775, 10.717, 9.213], [10.574, 5.091, 0.325], [7.401, 1.407, 5.653], [0.48, 2.861, 9.279]]}}, "structure_relaxed_by_dft": {"cubic_cell_side_angstrom": 10.989, "positions_angstrom": {"In": [[1.55, 8.322, 5.029], [1.36, 0.504, 6.693], [3.313, 3.261, 6.634], [3.251, 4.11, 0.66], [1.529, 5.307, 3.489], [10.541, 3.39, 6.358], [6.793, 8.087, 6.851], [5.68, 1.849, 2.923], [10.384, 8.492, 1.45], [1.146, 1.581, 0.855], [3.4, 9.042, 7.882], [10.017, 6.413, 5.528], [7.978, 7.613, 10.378], [10.085, 10.459, 9.375], [6.863, 4.732, 5.397], [7.376, 9.832, 1.712], [4.439, 7.32, 2.728], [7.434, 7.253, 3.466]], "O": [[2.522, 7.349, 6.755], [4.293, 2.214, 8.157], [4.831, 10.195, 8.885], [6.01, 5.948, 2.45], [3.283, 9.209, 3.66], [2.738, 5.938, 1.838], [0.397, 6.853, 0.544], [0.371, 7.061, 3.919], [4.943, 3.974, 10.256], [4.994, 9.131, 6.25], [1.98, 3.078, 2.101], [3.009, 0.425, 0.428], [7.155, 0.947, 1.757], [3.334, 5.949, 10.398], [1.373, 9.079, 1.238], [7.909, 7.006, 8.336], [5.999, 0.353, 4.623], [3.237, 6.64, 4.347], [0.506, 1.584, 4.916], [2.007, 7.917, 9.295], [7.46, 3.333, 10.439], [9.77, 8.779, 10.391], [8.641, 5.034, 6.51], [8.415, 7.746, 1.623], [8.42, 8.064, 5.329], [6.876, 9.367, 10.706], [6.09, 8.804, 3.007], [5.0, 7.185, 7.889], [6.079, 6.737, 5.313], [0.24, 5.397, 7.092], [7.872, 9.744, 7.732], [8.945, 2.676, 5.149], [7.005, 1.451, 7.646], [10.839, 4.469, 4.647], [7.971, 3.697, 1.884], [10.354, 3.047, 0.102], [8.453, 0.65, 10.135], [2.489, 3.783, 4.705], [10.434, 10.932, 7.397], [4.867, 4.493, 5.96], [10.829, 8.05, 6.688], [1.269, 2.575, 7.419], [4.993, 3.429, 1.765], [0.836, 4.857, 9.712], [2.328, 2.652, 10.276], [8.724, 0.027, 5.026], [5.655, 1.189, 10.2], [6.306, 6.216, 10.632], [2.502, 9.887, 6.037], [9.69, 3.327, 8.343], [10.683, 4.837, 2.224], [8.97, 5.65, 10.341], [0.017, 9.831, 4.709], [9.466, 10.242, 2.183], [9.827, 1.971, 2.458], [1.264, 0.452, 2.646], [2.309, 10.86, 8.484], [3.23, 1.318, 5.564], [6.486, 2.865, 4.563], [3.889, 8.514, 1.044], [0.318, 0.956, 10.048], [3.844, 0.759, 3.086], [3.248, 5.093, 7.864], [8.387, 5.484, 4.028], [6.512, 4.535, 8.148]], "Sn": [[8.486, 5.054, 8.478], [4.235, 10.485, 4.997], [3.658, 0.848, 9.562], [4.186, 6.355, 6.081], [8.515, 2.048, 0.664], [2.918, 10.149, 1.929], [10.305, 0.374, 3.647], [6.41, 4.635, 0.938], [2.244, 2.002, 3.834], [1.57, 6.229, 8.249], [4.925, 5.699, 9.203], [9.377, 3.818, 3.388], [6.082, 2.753, 9.005], [9.577, 9.533, 6.191], [2.307, 7.438, 0.313], [6.777, 10.711, 9.215], [10.575, 5.089, 0.315], [7.398, 1.404, 5.649], [0.482, 2.854, 9.273]]}}, "run_times": ["melt and quench on the learned potential PET-MAD-S 1.6, 3 runs (97 atoms): 3,631 to 4,503 s each on 16 vCPUs (AMD EPYC, Intel Xeon).", "r²SCAN response to a field in our DFT code, 4 runs (97 to 102 atoms): 26 to 31 s each on one H100."]}